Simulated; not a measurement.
{"formula": "Sr3Cu2Sc2O5S2", "space_group": "I4/mmm", "property": "relaxed structure and ground state", "method": {"name": "RPBE", "program": "dft", "in_general": "The crystal is relaxed with density functional theory in a plane-wave PAW code, using RPBE, a GGA functional, with spin. DFT starts from a learned potential's guess (PET-MAD or PET-OMat) where that lies near the starting structure, and from the starting structure too where the guess goes far. A few collinear magnetic orders are tried wherever a moment survives, and the relaxation keeps the starting symmetry unless such an order lowers it. All this is at 0 K, for perfectly ordered crystals, without zero-point energy, spin–orbit coupling, a Hubbard U or long-range dispersion forces."}, "structure": {"cell": {"a": 4.128, "c": 26.652}, "sites": [["Sr", "2a", 0, 0, 0], ["Sr", "4e", 0, 0, 0.144], ["Cu", "4d", 0, 0.5, 0.25], ["Sc", "4e", 0, 0, 0.4247], ["O", "2b", 0, 0, 0.5], ["O", "8g", 0, 0.5, 0.0859], ["S", "4e", 0, 0, 0.3009]], "relaxed_in": "RPBE", "starting_structure": "a measured one from the Crystallography Open Database", "before_relaxation": {"space_group": "I4/mmm", "cell": {"a": 4.076, "c": 25.985}, "sites": [["Sr", "2a", 0, 0, 0], ["Sr", "4e", 0, 0, 0.1431], ["Cu", "4d", 0, 0.5, 0.25], ["Sc", "4e", 0, 0, 0.427], ["O", "2b", 0, 0, 0.5], ["O", "8g", 0, 0.5, 0.087], ["S", "4e", 0, 0, 0.305]]}}, "values": {"volume_Å3_per_atom": 16.22, "density_g_per_cm3": 4.56, "formation_energy_eV_per_atom": -2.26, "band_gap_eV": 1.56, "least_direct_gap_eV": 1.56, "magnetic_order": "none"}, "measured": ["Measured at an unlisted temperature: a = 4.076 Å and c = 25.985 Å (Otzschi et al., Journal of Low Temperature Physics 117, 729, 1999; COD 1521707). The relaxed volume is 5.2% larger. In the measured cell, the relaxed fractional coordinates put every atom within 0.11 Å of its measured place."], "notes_on_the_results": {"notes": ["Relaxed Sr₃Cu₂Sc₂O₅S₂: space group I4/mmm, 14 atoms in the primitive cell, 16.22 Å³ per atom, 4.56 g/cm³", "Neighbours: Sr1 has 12 O (4 at 2.92 and 8 at 3.08 Å) [SrO₁₂ cuboctahedron]. Sr2 has 4 O at 2.58 Å and 4 S at 3.27 Å. Cu has 4 S at 2.47 Å and 4 Cu at 2.92 Å [CuS₄ tetrahedron]. Sc has 5 O (1 at 2.01 and 4 at 2.08 Å) and 1 S at 3.30 Å [ScO₅ square pyramid]. O1 has 2 Sc at 2.01 Å (180° apart) and 4 Sr at 2.92 Å. O2 has 2 Sc at 2.08 Å (164° apart) and 4 Sr (2 at 2.58 and 2 at 3.08 Å). S has 4 Cu at 2.47 Å, 4 Sr at 3.27 Å and 1 Sc at 3.30 Å. The shortest Sr–Sc distance is 3.44 Å, Sr–Cu 3.50 Å and Sr–Sr 3.84 Å.", "Formation energy: −2.260 eV per atom, from fcc Sr (space group Fm-3m, ferromagnetic in RPBE, unlike the real metal), fcc Cu (space group Fm-3m), hcp Sc (space group P6_3/mmc, ferromagnetic in RPBE, unlike the real metal), O₂ molecules and orthorhombic S₈ (space group Fddd).", "Magnetism: no moments survive from a start with parallel spins.", "Band gap (RPBE): 1.56 eV, direct, at Γ."]}, "run_times": {"this_calculation": ["RPBE single point, 2 runs (14 atoms): 10 s (49 k-points, spin-polarised) and 12 s (243 k-points) on 4 vCPUs (Intel Xeon).", "RPBE relaxation (14 atoms, 49 k-points, 8 steps): 7 s on 4 vCPUs (AMD EPYC).", "RPBE single point with band energies, 2 runs (14 atoms, 49 k-points): 7 s (bands at 3 k-points) and 14 s (bands at 44 k-points) on 4 vCPUs (Intel Xeon).", "Together these used 3.3 vCPU-minutes."]}}